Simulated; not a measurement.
{"formula": "Er2OBr3", "space_group": "C2/m", "property": "refractive index and optical absorption", "method": {"name": "r²SCAN+rVV10 by independent particles, moved to HSE06's gap, without excitons, local fields, phonons or spin–orbit coupling", "program": "our DFT code", "known_error": "We have no test with 4f electrons held in the core, and in our tests on 54 other crystals with direct gaps over 1.2 eV, it missed the refractive index measured below the gap by 3% on average."}, "notes": ["Local fields would lower the index and the absorption most for light polarised perpendicular to its layers. In our tests on four layered semiconductors, that index less the one within the layers was 0.2 to 0.6 too high, so a large birefringence may be half the real one, and a small one many times too small or of the wrong sign. The 4f electrons of Er are held in the core, so every transition from or to them is missing, and the real crystal can absorb light below these onsets.", "The onsets share the error of HSE06's gap. In our tests on six semiconductors with 4f electrons in the core, HSE06's gap was narrower than the measured one, mostly an edge of absorption, by 0.35 eV on average and by up to 0.6.", "Coordinates of k are in the reciprocal axes of the conventional cell.", "The remaining notes are on the crystal's structure and ground state.", "Er is calculated as trivalent, with its 4f electrons held in the core, so their moment and levels are left out. Its PAW file is pslibrary's, regenerated with an added f projector that was set by agreement with VASP.", "The gap of a halide in r²SCAN+rVV10 is typically 25 to 35% too narrow, by our tests."], "structure": {"cell": {"a": 16.65, "b": 3.858, "c": 10.706, "beta": 121.58}, "sites": [["Er", "4i", 0.0756, 0, 0.4557], ["Er", "4i", 0.3695, 0, 0.2208], ["O", "4i", 0.081, 0, 0.6682], ["Br", "4i", 0.1643, 0, 0.0135], ["Br", "4i", 0.2765, 0, 0.3842], ["Br", "4i", 0.455, 0, 0.7667]], "relaxed_in": "r²SCAN+rVV10", "starting_structure": "a calculated one from the Alexandria database"}, "values": {"refractive_index_at_long_wavelengths": 2.3, "electronic_permittivity": 5.29, "refractive_index_at_589_nm": 2.36, "refractive_index_at_589_nm_by_polarisation": {"at 10° from a": 2.05, "along b": 2.45, "nearly perpendicular to the ab plane": 2.58}, "birefringence_at_long_wavelengths": 0.178, "birefringence_at_589_nm": 0.531, "abbe_number": null, "onset_of_direct_absorption_at_1_per_μm_eV": 1.68, "onset_above_band_gap_eV": 0.15, "onset_of_direct_absorption_at_10_per_μm_eV": 1.9, "direct_absorption_at_589_nm_per_μm": 19, "efficiency_of_an_ideal_solar_cell_0.5_μm_thick_by_direct_absorption_percent": 25.7}, "ground_state": {"method": "r²SCAN+rVV10", "program": "our DFT code", "energy_above_hull_meV_per_atom": 13, "magnetic_order_without_4f_moments": "none"}, "notes_on_the_results": {"notes": ["Every transition is moved up by 0.34 eV, which makes the least direct gap 1.68 eV, as in HSE06. The band gap in HSE06 is 1.53 eV, and without phonons nothing is absorbed between the two.", "The transition across r²SCAN+rVV10's least direct gap, at the zone-boundary point k = (0, 0, 0.5), is weak: its Kane energy 2|p|²/m is 0.97 eV, as a mean over polarisations. The first transition at that point whose mean Kane energy is 1 eV or more lies 1.87 eV higher.", "Some polarisation reaches 1 per μm at 1.68 eV, and at 1.91 eV all of them do, a spread of 0.24 eV. The first polarisation lies at 16° from a and the last along b, 90° apart.", "Up to 9 eV, the mean ε₂, smoothed by 0.1 eV, has peaks of 3.7 at 2.0 eV, 3.9 at 3.5 eV, 1.4 at 4.2 eV and 6.6 at 8.6 eV.", "Light of 589 nm lies above the direct gap, so the index there is the real part of a complex one, which we haven't tested and which can change fast with the wavelength. The mean index doesn't rise from 656 nm to 486, where it is 2.81 and 2.23, so it has no Abbe number.", "The mean indices, the absorption, its onsets and the efficiency are from n and k averaged over the three principal polarisations, whose permittivities are the eigenvalues of the complex tensor. The electronic permittivity is the mean of those eigenvalues in the static limit, and so needn't be the mean index squared. At 589 nm the three polarisations have indices of 2.06, 2.45 and 2.57, and coefficients 4πk/λ of 51, 1.8 and 3.3 per μm. The onsets that are given for single polarisations are for linear ones, which needn't be these. Where the polarisations differ much, a real film or powder can be far from their mean, depending on its grains' size and orientation. Strong transitions at lower photon energies push at least one polarisation's ε₁ near or below zero there. Local fields and those transitions' lifetimes would move and weaken that resonance, so the values at this wavelength are only rough.", "Sunlight (AM1.5G) offers 28.2 mA/cm² above the band gap of 1.53 eV, of which a film 500 nm thick on a mirror, with no reflection at its front, absorbs 22.9 by direct transitions. With only the radiative loss of a perfect absorber with that gap, a film's efficiency would be 25.7%."]}, "run_times": {"this_property": ["Our DFT code, HSE06 single point with band energies (12 atoms, 81 k-points, bands at 9 k-points): 6.7 min on 16 vCPUs (Intel Xeon).", "Our DFT code, r²SCAN+rVV10 single point with independent-particle optics (12 atoms, 60 k-points, 15-point k-mesh for the optics, 123 bands, k·p interpolation between the k-points): 92 s on 4 vCPUs (Intel Xeon).", "Our DFT code, r²SCAN+rVV10 single point with independent-particle optics (12 atoms, 60 k-points, 1 k-point for the optics, 39 empty bands): 53 s on 4 vCPUs (Intel Xeon).", "Together these used 1.9 vCPU-hours."]}}